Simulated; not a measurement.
{"formula": "SiCl3", "space_group": "C2/m", "property": "relaxed structure and formation energy", "method": {"name": "r²SCAN+rVV10", "program": "dft", "known_error": "On crystals of molecules or chains in our tests, it missed measured formation enthalpies by 0.07 eV per atom and volumes by 3% on average. Its competing phases and elements may have used any of our builds. Put on one zero, their energies agreed within 0.13 meV per atom in nine of ten, but about one magnetic run in fifty ended in another state."}, "notes": ["The hull is built from a list of measured and predicted phases of these elements, in the same method. Most of those were relaxed by a learned potential and then loosely by DFT, which in a few left the potential's cell as it was.", "The cohesive energy is relative to free atoms, and not to free molecules.", "A label such as Cl1 counts that element's sites, in the structure's order.", "The formation energy is relative to diamond Si and Cl₂ molecules.", "Another structure of this formula may hold other molecules, as an isomer does, and then isn't a form of the same compound.", "In a crystal of molecules, the gap in r²SCAN+rVV10 was typically 35 to 45% narrower than by G₀W₀ in our tests."], "caution": "Some of these results are doubtful; see the notes after them.", "structure": {"cell": {"a": 6.192, "b": 10.721, "c": 7.173, "beta": 108.32}, "sites": [["Si", "4i", 0.0501, 0, 0.1701], ["Cl", "4i", 0.2382, 0, 0.7509], ["Cl", "8j", 0.2366, 0.1554, 0.2763]], "relaxed_in": "r²SCAN+rVV10", "before_relaxation": {"source": "a calculated one, made by putting other elements into a structure from the Materials Project or the Crystallography Open Database and relaxing it with the learned potential PET-OMat", "space_group": "C2/m", "cell": {"a": 6.812, "b": 11.751, "c": 7.994, "beta": 108.44}, "sites": [["Si", "4i", 0.039, 0, 0.1543], ["Cl", "4i", 0.2305, 0, 0.7838], ["Cl", "8j", 0.2075, 0.142, 0.2584]]}}, "values": {"formation_energy_eV_per_atom": -1.38, "energy_above_hull_meV_per_atom": 26, "cohesive_energy_eV_per_atom": 3.57, "band_gap_eV": 5.34, "gap_is_direct": false, "least_direct_gap_eV": 5.42, "density_g_per_cm3": 1.98, "volume_Å3_per_atom": 28.25, "magnetic_order": "none", "dimensions_of_bonding": 0, "is_polar": false, "nearest_neighbours_Å": {"Si–Cl": 2.03}, "neighbours": {"Si": "3 Cl (2 at 2.03 and 1 at 2.04 Å) and 1 Si at 2.32 Å [SiCl₃, with angles of 110°]", "Cl1": "1 Si at 2.04 Å", "Cl2": "1 Si at 2.03 Å"}, "lowest_mixture_of_other_formulas": [{"formula": "SiCl4", "space_group": "P2_1/c", "share_of_atoms": 0.938, "formation_energy_eV_per_atom": -1.5, "structure_is_from": "the Materials Project"}, {"formula": "Si", "share_of_atoms": 0.062}], "energy_above_that_mixture_meV_per_atom": 26}, "notes_on_the_results": {"notes": ["DFT reaches this structure both by itself and after a learned potential has taken the relaxation's first steps. No distortion of lower symmetry was looked for, except any that an order of spins or orbitals brings, so the crystal may be unstable against one.", "The strongest bonds, judged by their lengths, form separate Si₂Cl₆ groups, and the shortest contact between those is Cl–Cl at 3.70 Å.", "Another structure of this formula, one built by analogy with a form of SiI₃, in space group Pnma, lies 1 meV per atom above the crystal, which counts as a tie, and has nearly the same volume.", "No moments survive from a start with parallel spins.", "The band gap is indirect, from the zone-boundary point k = (0, 0, 0.5) to the zone-boundary point k = (0.5, 0.5, −0.5). The least direct gap lies at the zone-boundary point k = (0.5, 0.5, −0.5). Here k is in the reciprocal axes of the conventional cell."]}, "run_times": {"relaxation_and_ground_state": ["r²SCAN+rVV10 single point, 2 runs (8 atoms, spin-polarised): 10 s (36 k-points) and 12 s (32 k-points) on 4 vCPUs (Intel Xeon).", "r²SCAN+rVV10 relaxation, 3 runs (8 atoms): from 9 s (24 k-points, 6 steps) to 15 s (36 k-points, 8 steps) on 4 vCPUs (Intel Xeon), summing to 35 s.", "r²SCAN+rVV10 relaxation (8 atoms, 180 k-points, 2 steps): 6 s on 16 vCPUs (Intel Xeon).", "r²SCAN+rVV10 single point with band energies (8 atoms, 45 k-points, bands at 98 k-points): 4 s on 16 vCPUs (Intel Xeon).", "r²SCAN+rVV10 single point with band energies, 2 runs (8 atoms, 45 k-points): 5 s (bands at 15 k-points) and 7 s (bands at 61 k-points) on 4 vCPUs (Intel Xeon).", "Together these used 7.3 vCPU-minutes."]}}